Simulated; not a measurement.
{"material": "amorphous Nb₀.₆Sc₀.₄O₂.₁ on 4H-SiC", "family": "amorphous insulators on GaN and silicon carbide", "design": {"channel": "4H-SiC", "host": "Nb", "guest": "Sc", "share": 0.4, "nitrogen": 0}, "what": "one cell of amorphous Nb₀.₆Sc₀.₄O₂.₁", "formula": "Nb19Sc13O67", "method": "Quenched from the melt with the learned potential PET-MAD, which also gave the vibrations, and relaxed with its cell in r²SCAN (our DFT code). The gap with vibrations is from one snapshot, so its difference from the gap at rest is noisy. A gap is at Γ. It passes over one filled level for every 20 anions, and up to as many empty ones that are spread over fewer than ten atoms. Our DFT code is version 0.2.0, and VASP is version 6.6.1, in our patched build r10. PET-MAD gives forces in two ways, as the gradient of its energy and by a quicker direct prediction, which needn't agree with it. This cell was quenched with the gradient, and the glasses in the method's own check against measurements with the direct forces. The optical permittivity is from r²SCAN in VASP.", "check_against_measurements": {"summary": "Barriers for holes were compared with 18 photoemission values from three groups, mostly of simple oxides on GaN. A change of insulator within one group's values was 0.63 eV off, against 1.03 eV for predicting no change, but among the metal oxides alone it was hardly better than predicting no change. Barriers for electrons failed the same check (1.6 eV off, no better than no change), and oxynitrides, the interface's own dipole and the other properties are unchecked.", "properties": {"barrier for holes": {"bar": "missed, with an error in a change of 0.63 eV, where 0.5 was allowed and predicting no change gives 1.03", "least_change_taken_as_resolved": "0.65 eV"}}, "failed": {"barrier for electrons": "an error in a change of 1.63 eV, against a bar of 0.50 and 1.60 for predicting no change"}}, "known_limit": "Against 12 measured cases on GaN and SiC, ten of this method's conduction edges were within about 0.8 eV, as often high as low. MgO's was about 3 eV too low, and that of an oxide of Al and Ti 1.5 eV too high. So a change in the barrier for electrons between insulators was no better than predicting none.", "caveats": ["By our own rule, a cell is partly crystallised if its cations' strongest Bragg peak is over half a perfect crystal's. Glassy ones have 0.15 to 0.4 of it, and some lie between.", "The hybrid's gaps of these glasses can miss those of real films by about 2 eV either way. Silica's is 9.9 eV against a measured 8.9 (Afanas'ev and Stesmans, 2000), and MgO's barriers on GaN are 2.3 eV for holes and 0.1 for electrons, against a measured 1.2 and 2.8 (Supardan and colleagues, 2019)."], "quench_ps": 14.4, "partly_crystallised": false, "density_g_cm3": 3.837, "optical_permittivity_zz": 3.694, "gap_ev": {"r2scan": 3.807, "hse06": 4.852, "dielectric_dependent_pbe0": 5.811, "dielectric_dependent_pbe0_with_vibrations": 5.581}, "cations": {"Nb": {"anions_around": 5.474, "median_bond_angstrom": 1.966}, "Sc": {"anions_around": 5.769, "median_bond_angstrom": 2.111}}, "largest_force_left_ev_angstrom": 0.053, "structure_from_learned_potential": {"lattice_angstrom": [[11.413, 0.0, 0.0], [0.0, 11.413, 0.0], [0.0, 0.0, 11.413]], "sites_fractional": [["O", 0.3605, 0.5987, 0.8168], ["Nb", 0.4455, 0.0183, 0.0959], ["Nb", 0.0223, 0.2599, 0.1619], ["O", 0.1382, 0.9957, 0.5003], ["O", 0.2838, 0.6296, 0.5698], ["O", 0.2597, 0.5537, 0.2584], ["O", 0.0716, 0.9538, 0.719], ["Nb", 0.8029, 0.1818, 0.514], ["O", 0.5276, 0.9613, 0.9636], ["O", 0.7135, 0.9756, 0.8128], ["Sc", 0.3681, 0.2662, 0.7654], ["O", 0.5084, 0.7735, 0.7496], ["O", 0.3109, 0.87, 0.8728], ["O", 0.7011, 0.0429, 0.5777], ["O", 0.9964, 0.2885, 0.0006], ["Nb", 0.5158, 0.6274, 0.8459], ["O", 0.9077, 0.6419, 0.8636], ["O", 0.2752, 0.486, 0.0161], ["Sc", 0.2019, 0.3966, 0.3204], ["O", 0.7185, 0.2212, 0.8722], ["O", 0.1407, 0.6764, 0.9481], ["Nb", 0.6286, 0.6355, 0.1006], ["O", 0.9783, 0.3407, 0.7655], ["O", 0.8156, 0.4093, 0.8959], ["Sc", 0.704, 0.8924, 0.9878], ["O", 0.865, 0.1345, 0.7214], ["O", 0.0322, 0.4132, 0.2529], ["O", 0.1833, 0.1784, 0.6119], ["Sc", 0.9523, 0.9829, 0.0664], ["O", 0.9717, 0.5689, 0.5003], ["Nb", 0.8086, 0.5742, 0.4735], ["Sc", 0.6214, 0.4318, 0.6204], ["O", 0.0139, 0.0999, 0.1794], ["O", 0.1271, 0.2252, 0.356], ["O", 0.7352, 0.9036, 0.3677], ["O", 0.5439, 0.8475, 0.5198], ["O", 0.9487, 0.086, 0.9164], ["Nb", 0.7005, 0.8806, 0.5182], ["O", 0.0908, 0.7554, 0.5799], ["O", 0.9428, 0.2762, 0.5149], ["O", 0.3628, 0.1487, 0.0538], ["Sc", 0.9012, 0.9661, 0.7872], ["Nb", 0.8998, 0.4973, 0.786], ["O", 0.862, 0.8795, 0.6207], ["O", 0.495, 0.5642, 0.5679], ["Sc", 0.8332, 0.7884, 0.2672], ["Nb", 0.9851, 0.7228, 0.9969], ["O", 0.9314, 0.0601, 0.4866], ["Sc", 0.6234, 0.3685, 0.9739], ["Sc", 0.4285, 0.7388, 0.5959], ["O", 0.8583, 0.2921, 0.188], ["Nb", 0.3212, 0.3134, 0.0318], ["O", 0.3599, 0.3843, 0.4126], ["O", 0.8213, 0.6091, 0.3088], ["Sc", 0.4451, 0.9469, 0.7909], ["O", 0.2352, 0.3136, 0.8889], ["O", 0.3355, 0.9034, 0.6396], ["O", 0.3214, 0.9128, 0.1248], ["O", 0.4595, 0.3158, 0.9089], ["O", 0.6039, 0.5097, 0.7826], ["Sc", 0.8781, 0.4773, 0.1934], ["Nb", 0.3603, 0.4572, 0.5544], ["O", 0.7045, 0.778, 0.1423], ["Sc", 0.7123, 0.1536, 0.1915], ["O", 0.6317, 0.2582, 0.0927], ["Nb", 0.0037, 0.8856, 0.5279], ["O", 0.7361, 0.7092, 0.5231], ["Nb", 0.6767, 0.1228, 0.7446], ["Nb", 0.3708, 0.5519, 0.1462], ["O", 0.7103, 0.4496, 0.4641], ["Nb", 0.8977, 0.241, 0.8667], ["Nb", 0.1181, 0.5868, 0.5805], ["Nb", 0.0706, 0.1685, 0.491], ["O", 0.8036, 0.5133, 0.6591], ["O", 0.7385, 0.1859, 0.3727], ["O", 0.9426, 0.8161, 0.1429], ["O", 0.5202, 0.5392, 0.9978], ["Nb", 0.248, 0.8116, 0.0033], ["O", 0.1697, 0.4567, 0.4917], ["O", 0.8768, 0.8563, 0.931], ["Sc", 0.2203, 0.496, 0.8484], ["O", 0.7228, 0.5051, 0.0995], ["O", 0.6201, 0.7267, 0.9489], ["O", 0.5517, 0.0484, 0.2079], ["O", 0.0748, 0.5441, 0.7345], ["Nb", 0.2146, 0.0132, 0.6685], ["O", 0.3027, 0.0872, 0.7828], ["O", 0.2762, 0.4123, 0.6966], ["O", 0.4692, 0.3429, 0.6281], ["O", 0.7771, 0.0161, 0.0937], ["O", 0.9538, 0.5948, 0.0876], ["O", 0.1969, 0.2964, 0.1483], ["O", 0.7005, 0.2618, 0.6265], ["O", 0.5163, 0.618, 0.2177], ["O", 0.0962, 0.8797, 0.0112], ["O", 0.9579, 0.8216, 0.3935], ["O", 0.5161, 0.111, 0.743], ["O", 0.3548, 0.6966, 0.0582], ["O", 0.4199, 0.3902, 0.1482]]}, "structure_after_r2scan": {"lattice_angstrom": [[11.39, -0.005, -0.236], [-0.005, 11.21, -0.124], [-0.236, -0.124, 11.605]], "sites_fractional": [["O", 0.3555, 0.6005, 0.8224], ["Nb", 0.4564, 0.0329, 0.0955], ["Nb", 0.0273, 0.2654, 0.1457], ["O", 0.1431, 0.993, 0.5197], ["O", 0.2835, 0.6364, 0.5626], ["O", 0.2673, 0.5544, 0.2592], ["O", 0.074, 0.9517, 0.7294], ["Nb", 0.8089, 0.1824, 0.5118], ["O", 0.5339, 0.9679, 0.9654], ["O", 0.7153, 0.9692, 0.8069], ["Sc", 0.3343, 0.2753, 0.7563], ["O", 0.5087, 0.7692, 0.7489], ["O", 0.3075, 0.8721, 0.8715], ["O", 0.7084, 0.0398, 0.5667], ["O", 0.0014, 0.2985, 0.9898], ["Nb", 0.5137, 0.623, 0.8428], ["O", 0.8965, 0.6407, 0.8784], ["O", 0.2669, 0.4913, 0.0222], ["Sc", 0.2075, 0.3916, 0.3149], ["O", 0.7117, 0.2201, 0.8578], ["O", 0.1367, 0.6779, 0.9518], ["Nb", 0.6305, 0.6333, 0.096], ["O", 0.9662, 0.3412, 0.7605], ["O", 0.8134, 0.4088, 0.8945], ["Sc", 0.7071, 0.8925, 0.9832], ["O", 0.8653, 0.1307, 0.7202], ["O", 0.0335, 0.4072, 0.2515], ["O", 0.1929, 0.1822, 0.6304], ["Sc", 0.9534, 0.9868, 0.0688], ["O", 0.9698, 0.5441, 0.5222], ["Nb", 0.8099, 0.5626, 0.4778], ["Sc", 0.6156, 0.4272, 0.6218], ["O", 0.0235, 0.1069, 0.1779], ["O", 0.1441, 0.2203, 0.3762], ["O", 0.7349, 0.888, 0.3606], ["O", 0.5464, 0.8449, 0.5154], ["O", 0.9417, 0.0881, 0.919], ["Nb", 0.7035, 0.8734, 0.5091], ["O", 0.0882, 0.7425, 0.593], ["O", 0.9506, 0.2783, 0.5203], ["O", 0.3592, 0.1567, 0.0543], ["Sc", 0.9026, 0.9629, 0.7901], ["Nb", 0.8919, 0.5015, 0.7867], ["O", 0.866, 0.8767, 0.621], ["O", 0.4955, 0.5652, 0.5702], ["Sc", 0.846, 0.7794, 0.2677], ["Nb", 0.9851, 0.724, 0.0064], ["O", 0.9375, 0.0592, 0.4902], ["Sc", 0.6177, 0.3626, 0.9637], ["Sc", 0.4283, 0.7431, 0.5918], ["O", 0.8563, 0.2918, 0.1689], ["Nb", 0.321, 0.3203, 0.022], ["O", 0.3677, 0.3877, 0.4092], ["O", 0.8274, 0.599, 0.3164], ["Sc", 0.4525, 0.9428, 0.7988], ["O", 0.2227, 0.3296, 0.879], ["O", 0.3376, 0.9016, 0.6471], ["O", 0.335, 0.9237, 0.12], ["O", 0.4439, 0.3148, 0.9028], ["O", 0.5966, 0.4939, 0.7881], ["Sc", 0.8766, 0.4748, 0.1928], ["Nb", 0.3549, 0.4639, 0.5474], ["O", 0.7214, 0.771, 0.133], ["Sc", 0.7187, 0.1603, 0.184], ["O", 0.622, 0.2429, 0.0734], ["Nb", 0.0086, 0.8778, 0.5392], ["O", 0.7404, 0.703, 0.5227], ["Nb", 0.6755, 0.1142, 0.7293], ["Nb", 0.3724, 0.5571, 0.1486], ["O", 0.7057, 0.4406, 0.4674], ["Nb", 0.8912, 0.2431, 0.8615], ["Nb", 0.1242, 0.5697, 0.5935], ["Nb", 0.0791, 0.1694, 0.502], ["O", 0.787, 0.5184, 0.6635], ["O", 0.7519, 0.1881, 0.3681], ["O", 0.9532, 0.8234, 0.1497], ["O", 0.5152, 0.5403, 0.994], ["Nb", 0.2507, 0.8219, 0.0042], ["O", 0.1731, 0.4606, 0.4768], ["O", 0.8792, 0.8575, 0.9368], ["Sc", 0.2066, 0.5155, 0.8575], ["O", 0.7195, 0.4967, 0.0959], ["O", 0.6161, 0.7264, 0.9481], ["O", 0.5593, 0.0578, 0.2135], ["O", 0.0586, 0.5521, 0.7466], ["Nb", 0.2185, 0.0094, 0.6841], ["O", 0.3121, 0.0919, 0.7947], ["O", 0.2424, 0.4459, 0.6808], ["O", 0.4463, 0.3486, 0.6373], ["O", 0.779, 0.0173, 0.093], ["O", 0.9545, 0.5971, 0.0979], ["O", 0.1988, 0.298, 0.1464], ["O", 0.697, 0.2581, 0.6187], ["O", 0.5236, 0.6253, 0.2129], ["O", 0.0988, 0.8859, 0.0143], ["O", 0.965, 0.8154, 0.4012], ["O", 0.5185, 0.0893, 0.7216], ["O", 0.3502, 0.7015, 0.0629], ["O", 0.4244, 0.3929, 0.1394]]}, "run_times": ["r²SCAN and HSE06 on the channel's crystal in our DFT code (8 atoms): 8 s on 16 vCPUs (Intel Xeon).", "melt and quench of the insulator on the channel with PET-MAD, 10 runs (273 atoms): 717 to 2,547 s each on 16 vCPUs (AMD EPYC, Intel Xeon).", "r²SCAN relaxation of the stack in our DFT code, 10 runs (369 atoms): 213 to 732 s each on 16 vCPUs (AMD EPYC, Intel Xeon).", "melt, quench and vibrations of the glass with PET-MAD, on its energy's gradient, 6 runs (99 atoms): 1,687 to 1,873 s each on 4 vCPUs (Intel Xeon).", "r²SCAN relaxation of the glass in our DFT code, 6 runs (99 atoms): 183 to 858 s each on 16 vCPUs (AMD EPYC, Intel Xeon).", "levels of the glass in our DFT code, once with HSE06 and twice with dielectric-dependent PBE0, 6 runs (99 atoms): 219 to 718 s each on 16 vCPUs (AMD EPYC, Intel Xeon)."]}